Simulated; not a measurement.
{"formula": "CsKSrI4", "space_group": "I4mm", "property": "refractive index and optical absorption", "method": {"name": "r²SCAN with spin–orbit coupling, by independent particles, with the shift that would give HSE06's gap without the coupling, and without excitons, local fields or phonons", "program": "dft", "known_error": "In our tests it missed 15 measured gaps of compounds of Tl, Pb or Bi by 0.4 eV on average, mostly too low, and eight refractive indices were 4% too high."}, "notes": ["Each transition is smeared by 0.1 eV, which limits how well an onset is placed.", "The onsets rest on HSE06's gap, which is too narrow in such halides, and leave out excitons, which lower a real edge and so take back part of that error. In our tests on five, that gap lay from 1.5 eV under the measured edge of absorption to 0.3 above it.", "The remaining notes are on the crystal's structure and ground state.", "The gap of a halide in r²SCAN+rVV10 is typically 25 to 35% too narrow, by our tests.", "With spin–orbit coupling a gap in r²SCAN+rVV10 is usually too narrow, so it needn't be nearer the real one than the gap without."], "structure": {"cell": {"a": 6.287, "c": 18.553}, "sites": [["Cs", "2a", 0, 0, 0], ["K", "2a", 0, 0, 0.2712], ["Sr", "2a", 0, 0, 0.6316], ["I", "2a", 0, 0, 0.4581], ["I", "2a", 0, 0, 0.8043], ["I", "4b", 0, 0.5, 0.1407]], "relaxed_in": "r²SCAN+rVV10", "starting_structure": "a calculated one from the Alexandria database"}, "values": {"refractive_index_at_long_wavelengths": 1.74, "electronic_permittivity": 3.03, "refractive_index_at_589_nm": 1.79, "refractive_index_at_589_nm_by_polarisation": {"across c": 1.78, "along c": 1.8}, "birefringence_at_long_wavelengths": 0.014, "birefringence_at_589_nm": 0.015, "abbe_number": 22, "onset_of_direct_absorption_at_1_per_μm_eV": 4.4, "onset_above_band_gap_eV": 0.09, "onset_of_direct_absorption_at_10_per_μm_eV": 5.09, "direct_absorption_at_589_nm_per_μm": 0, "efficiency_of_an_ideal_solar_cell_0.5_μm_thick_by_direct_absorption_percent": 0.0}, "ground_state": {"method": "r²SCAN+rVV10", "program": "dft", "energy_above_hull_meV_per_atom": 100, "magnetic_order": "none"}, "notes_on_the_results": {"notes": ["Every transition is moved up by 0.33 eV, which without the coupling would make the least direct gap 4.61 eV, as in HSE06. The coupling narrows r²SCAN's least direct gap by 0.28 eV, to 4.00 eV, which the shift makes 4.32 eV. It narrows r²SCAN's band gap by 0.15 eV, and the same change turns the 4.47 eV in HSE06 into 4.31 eV.", "The polarisations' onsets lie close together: their spread, from where one reaches 1 per μm to where all do, is 0.05 eV.", "Up to 11 eV, the mean ε₂, smoothed by 0.1 eV, has a peak of 4.6 at 7.6 eV.", "Without the coupling, by the same functional and shift, absorption would reach 1 per μm at 4.67 eV, which is 0.20 eV above its band gap of 4.47 eV; the spread between polarisations would be 0.11 eV; the index at 589 nm would be 1.78; the Abbe number would be 23.3; a film's efficiency would be 0.0%."]}, "run_times": {"this_property": ["r²SCAN single point, 2 runs (7 atoms): 9 s (32 k-points) and 13 s (100 k-points) on 4 vCPUs (Intel Xeon).", "r²SCAN single point with band energies, 2 runs (7 atoms, 32 k-points): 16 s (bands at 14 k-points) and 24 s (bands at 40 k-points) on 4 vCPUs (Intel Xeon).", "HSE06 single point with band energies (7 atoms, 3×3×3 k-mesh, bands at 5 k-points): 10 s on 16 vCPUs (AMD EPYC).", "r²SCAN+SOC single point with band energies (7 atoms, 32 k-points, with a search for the band edges over many further k-points): 25 s on 16 vCPUs (Intel Xeon).", "r²SCAN+SOC single point with independent-particle optics (7 atoms, 75 k-points, 4,800-point k-mesh for the optics, 226 bands): 5.3 min on 16 vCPUs (AMD EPYC).", "r²SCAN single point with independent-particle optics (7 atoms, 75 k-points, 4,800-point k-mesh for the optics, 113 bands): 50 s on 16 vCPUs (AMD EPYC).", "r²SCAN single point with independent-particle optics (7 atoms, 75 k-points, 113 bands, k·p interpolation between the k-points): 95 s on 4 vCPUs (Intel Xeon).", "Together these used 2.0 vCPU-hours."]}}